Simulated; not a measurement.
{"formula": "Cu2Au5Si", "space_group": "Cmcm", "property": "electric field gradients and quadrupole couplings", "method": {"name": "r²SCAN", "program": "dft", "known_error": "These runs use's own PAW data, which differ from the ground state's."}, "notes": ["The gradients are for atoms at rest. Vzz is the tensor's principal value of largest size. A coupling is the size of eQVzz/h, for the isotope's tabulated quadrupole moment Q (Stone, IAEA, INDC(NDS)-0833, 2021). A site's number counts its element's sites in the structure's order.", "Spin–orbit coupling is left out, which can move the gradients at and beside Au. In our tests it moved some heavy elements' by next to nothing, and Bi's in Bi₂Se₃ by over half."], "caution": "Some of these results are doubtful; see the notes after them.", "values": {"sites": {"Cu": {"Vzz_1e21_V_per_m2": 1.35, "asymmetry": 0.67, "isotope": "63Cu", "quadrupole_coupling_size_MHz": 7.19, "highest_NQR_line_MHz": 3.85}, "Au1": {"Vzz_1e21_V_per_m2": 3.36, "asymmetry": 0.75, "Vzz_axis": "along a", "isotope": "197Au", "quadrupole_coupling_size_MHz": 44.5, "highest_NQR_line_MHz": 24.2}, "Au2": {"Vzz_1e21_V_per_m2": -3.82, "asymmetry": 0.8, "Vzz_axis": "at 25° to its shortest bond (to Si)", "isotope": "197Au", "quadrupole_coupling_size_MHz": 50.5, "highest_NQR_line_MHz": 27.8}, "Au3": {"Vzz_1e21_V_per_m2": 5.88, "asymmetry": 0.3, "Vzz_axis": "along c", "isotope": "197Au", "quadrupole_coupling_size_MHz": 77.7, "highest_NQR_line_MHz": 39.5}, "Si": {"Vzz_1e21_V_per_m2": -1.54, "asymmetry": 0.69}}}, "structure": {"cell": {"a": 4.091, "b": 9.194, "c": 13.341}, "sites": [["Cu", "8f", 0, 0.2485, 0.1544], ["Au", "4c", 0, 0.5199, 0.25], ["Au", "8f", 0, 0.0464, 0.6044], ["Au", "8f", 0, 0.349, 0.5381], ["Si", "4c", 0, 0.7852, 0.25]], "relaxed_in": "r²SCAN", "starting_structure": "a calculated one from the Alexandria database"}, "ground_state": {"method": "r²SCAN", "program": "dft", "energy_above_hull_meV_per_atom": 42, "magnetic_order": "none"}, "notes_on_the_results": {"notes": ["At Au1, a coarser mesh of k-points changes the gradient by 6%.", "At Au2, a coarser mesh of k-points changes the gradient by 9%.", "By Löwdin's projections in the DFT code, Au1's d orbitals hold 9.69 electrons, and dxy + dx²−y² − (dxz + dyz)/2 − dz² is −0.05, with z along the axis of Vzz; Au2's d orbitals hold 9.72 electrons, and dxy + dx²−y² − (dxz + dyz)/2 − dz² is +0.06, with z along the axis of Vzz; Au3's d orbitals hold 9.76 electrons, and dxy + dx²−y² − (dxz + dyz)/2 − dz² is 0.00, with z along the axis of Vzz. These counts move charge from anions to cations, so they compare only between sites with like neighbours, and to about 0.03 electron. A positive imbalance makes Vzz more positive, but uneven p orbitals, which aren't counted, often outweigh it.", "The gradient at Au1, Au2 and Au3 is less sure than the known error says. Those of linear gold(I) were 11 to 38% too small, and those of square-planar gold(III) up to 1.9 mm/s off, most of all where the measured one is near zero.", "At Cu and Si, a coarser mesh of k-points may change the gradient by up to a quarter, or by 0.04 × 10²¹ V/m² where it is small.", "Where the asymmetry is near 1, Vzz's sign and axis say little."]}, "run_times": {"this_property": ["r²SCAN single point with electric field gradients (16 atoms, 864 k-points): 5.4 min on 4 vCPUs (Intel Xeon).", "r²SCAN single point with electric field gradients on a coarser k-mesh as a check (16 atoms, 384 k-points): 2.1 min on 4 vCPUs (Intel Xeon).", "r²SCAN single point (16 atoms, 384 k-points): 15 s on 16 vCPUs (AMD EPYC).", "Together these used 34 vCPU-minutes."]}}